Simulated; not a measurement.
{"formula": "CsCeS3", "space_group": "C2/m", "property": "spin–orbit splittings at the band edges", "method": {"name": "r²SCAN with spin–orbit coupling", "program": "dft", "known_error": "In our tests on 11 semiconductors with no atom heavier than tellurium, r²SCAN's split-off energies were typically 5% under the measured ones (in Carrier and Wei, arXiv:cond-mat/0403409), while its gaps are usually too narrow, and its spin splittings have had only one test against measurement (Sakano et al., arXiv:1205.3005)."}, "notes": ["The bands, and so the gap, were made self-consistent with spin–orbit coupling, with no atom moved.", "The crystal has an inversion, which with time reversal keeps every level twofold, so no band's spins are split.", "Coordinates of k are in the reciprocal axes of the conventional cell.", "The remaining notes are on the crystal's structure and ground state.", "r²SCAN leaves the 4f electron of trivalent Ce at the Fermi level, which can make an insulator a metal. A partly filled 4f shell has several states in r²SCAN, and a calculation can end in one that is up to 0.1 eV per atom above the lowest."], "caution": "The crystal's structure or ground state is in some doubt; see the notes after the results.", "values": {"r²SCAN_gap_without_the_coupling_eV": 0.58, "r²SCAN_gap_with_the_coupling_eV": 0.48, "valence_top_at": "zone-boundary point k = (1, 0, 0)", "conduction_bottom_at": "near k = (1, 0.27, −0.5)", "valence_spin_splitting_meV": 0, "valence_spin_splitting_coefficient_α_eV_Å": 0, "conduction_spin_splitting_meV": 0, "conduction_spin_splitting_coefficient_α_eV_Å": 0}, "structure": {"cell": {"a": 17.676, "b": 4.151, "c": 9.886, "beta": 124.04}, "sites": [["Cs", "4i", 0.0973, 0, 0.2551], ["Ce", "4i", 0.3278, 0, 0.2232], ["S", "4i", 0.1504, 0, 0.9414], ["S", "4i", 0.2263, 0, 0.6758], ["S", "4i", 0.4809, 0, 0.5805]], "relaxed_in": "r²SCAN+rVV10", "starting_structure": "a calculated one from the Alexandria database"}, "ground_state": {"method": "r²SCAN+rVV10", "program": "dft", "energy_above_hull_meV_per_atom": 84, "magnetic_order": "none"}, "notes_on_the_results": {"notes": ["Without the coupling, neither edge is a threefold level that lies clear of the other bands, so no split-off energy is given.", "The remaining notes are on the crystal's structure and ground state.", "At its size, the gap in r²SCAN+rVV10 is typically 20 to 40% too narrow, by our tests, and can be under half the real one.", "Its Ce comes out tetravalent, with no moment, which is doubtful in a compound without N, O, F or Cl: in our tests Ce was trivalent in all 30 such compounds that had a gap and a measured structure, though most of their formulas ask for that. So the real crystal, if it exists, may have moments on Ce, and then a narrower gap or none, whatever the method's usual error."]}, "run_times": {"this_property": ["r²SCAN single point, 2 runs (10 atoms): 7 s (40 k-points) and 12 s (135 k-points) on 4 vCPUs (Intel Xeon).", "r²SCAN single point with band energies, 2 runs (10 atoms, 96 k-points): 8 s (bands at 149 k-points) and 8 s (bands at 46 k-points) on 16 vCPUs (Intel Xeon).", "r²SCAN+SOC single point with band energies (10 atoms, 60 k-points, with a search for the band edges over many further k-points): 24 s on 16 vCPUs (Intel Xeon).", "Together these used 12 vCPU-minutes."]}}